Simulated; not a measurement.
{"formula": "Sr8AgZn2", "space_group": "C2/m", "property": "magnetic ground state among collinear orders", "method": {"name": "r²SCAN", "program": "dft", "known_error": "On metals with no moment on V to Ni or in an f shell in our tests, it told rightly whether a magnet has a net moment or is an antiferromagnet in 4 of 7, gave moments to 7 of 18 that have no magnetic order, and made weak magnets' moments several times too large. Its competing phases and elements may have used any of our builds. Put on one zero, their energies agreed within 0.13 meV per atom in nine of ten, but about one magnetic run in fifty ended in another state."}, "notes": ["The moments are spins alone, and a site's is that within a sphere whose radius is about 0.4 of its atom's shortest bond."], "caution": "Some of these results are doubtful; see the notes after them.", "values": {"magnetic_order": "antiferromagnetic", "kind_of_order_is_decided_in_this_method": true, "net_moment_μB_per_formula_unit": 0.0, "site_moments_μB": {"Zn": [0.15, -0.15]}, "list_of_orders": [{"order": "the ground state's order (spins opposed in all of the Zn–Zn pairs at 5.24 Å and none at 7.69 Å)", "energy_meV_per_magnetic_atom": -39}, {"order": "weak moments", "energy_meV_per_magnetic_atom": -18.1}, {"order": "parallel spins (0.1 μB on Zn)", "energy_meV_per_magnetic_atom": 0}, {"order": "no moments", "energy_meV_per_magnetic_atom": 19.9}]}, "structure": {"cell": {"a": 20.833, "b": 5.603, "c": 7.895, "beta": 105.73}, "sites": [["Sr", "4i", 0.0914, 0, 0.4397], ["Sr", "4i", 0.168, 0, 0.9698], ["Sr", "4i", 0.2911, 0, 0.6707], ["Sr", "4i", 0.4629, 0, 0.2014], ["Ag", "2a", 0, 0, 0], ["Zn", "4i", 0.3129, 0, 0.279]], "relaxed_in": "r²SCAN", "starting_structure": "a calculated one from the Alexandria database"}, "ground_state": {"method": "r²SCAN", "program": "dft", "energy_above_hull_meV_per_atom": 57}, "notes_on_the_results": {"notes": ["By their coarse meshes of k-points, the list's energies can be several meV off.", "Spins are opposed in all of the Zn–Zn pairs at 5.28 Å and in none at 5.60 Å. The spins form (001) layers 3.4 to 4.2 Å apart, two up and two down. Only some starts reach its moments, and DFT often gives such a metal moments that the real one lacks, so this one's may not be real.", "This is the lowest state found from 11 collinear starts. The list's distances and energies, per Zn, are from rougher runs with fewer k-points, on the structure relaxed from parallel spins. With the two compared states relaxed and with the full k-points, this state lies 44 meV per Zn below parallel spins."]}}